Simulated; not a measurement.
{"formula": "KTcO4", "space_group": "I4_1/a", "property": "point defect", "of": {"defect": "N on O's site"}, "method": {"name": "r²SCAN supercell at one k-point, searched from several starting structures in PBEsol, relaxed in VASP, given its energies by single points in our DFT code, corrected for its size, and set against HSE06's band edges", "program": "VASP 6.6.1 for the supercells' structures, with our DFT code for their energies, our DFT code for the band edges and the permittivity, and pydefect 0.10.1 for the correction", "known_error": "Twenty-four acceptors' levels were 0.26 eV from measured ones on average, and mostly too deep, and localised holes were up to 0.8 eV too deep; formation energies were 0.5 eV off for Schottky and Frenkel pairs, nearly all in halides, and a like calculation of neutral oxygen vacancies was 0.8 eV off. All those tests but the oxygen vacancies' had VASP's energies for the supercells, and not our DFT code's. The cells weren't relaxed again in our DFT code, which would usually change the energies only slightly. A capture's relaxation and emission peak are more sensitive to that."}, "notes": ["Charges from +3 to −1 were calculated, in a supercell of 60 atoms whose images lie 10.9 Å apart. There, at one mean-value k-point, away from Γ, VASP relaxed 16 defect structures with PBEsol, and then, with r²SCAN, the best at each charge that the defect held. A relaxation stops, often at its first step in the second functional, once it is predicted to gain under 4 meV more in the first or 8 meV in the second, and that gain is counted. One that runs out of steps may have up to 50 meV left. The size correction (after Kumagai and Oba) uses a static permittivity of 4.8 to 5.6 by axis.", "The remaining notes are on the crystal's structure and ground state.", "The gap in r²SCAN is typically 20 to 30% too narrow, by our tests."], "caution": "Some of these results are doubtful; see the notes after them.", "values": {"host_band_gap_eV": 4.77, "stable_charges": null, "transition_levels": [{"charges": "+3/+2", "above_valence_band_eV": null, "below_conduction_band_eV": null}, {"charges": "+2/+1", "above_valence_band_eV": null, "below_conduction_band_eV": null}, {"charges": "+1/0", "above_valence_band_eV": null, "below_conduction_band_eV": null}, {"charges": "0/-1", "above_valence_band_eV": 3.36, "below_conduction_band_eV": 1.41, "kind": "hole localised at the defect"}], "formation_energy_with_fermi_level_at_valence_band_top_eV": {"+3": null, "+2": -0.29, "+1": null, "0": 3.34, "-1": 6.7}, "formation_energy_with_fermi_level_in_mid_gap_eV": 3.34, "growth_for_these_energies": {"favours_the_defect": "most", "chemical_potentials_from_elements_at_0_K_eV": {"N": -1.03, "O": -2.03}, "in_equilibrium_with": ["N₂ gas at 1000 K and 1 bar", "solid K₃Tc₂O₈ (structure by analogy)", "solid TcO₂ from the Materials Project"]}, "unpaired_electrons": {"+3": null, "+2": 1, "+1": null, "0": 1, "-1": 0}, "capture_of_a_carrier": {"charge_before": 0, "captures": "electron", "zero_phonon_line_eV": 1.41, "relaxation_energy_eV": 0.69, "mean_phonon_energy_meV": 77, "huang_rhys_factor": 9.0, "classical_barrier_to_nonradiative_capture_eV": 0.19, "emission_peak_if_radiative_eV": 0.72, "emission_width_at_300_K_eV": 0.57}}, "structure": {"origin_choice": 2, "cell": {"a": 5.657, "c": 12.62}, "sites": [["K", "4a", 0, 0.25, 0.125], ["Tc", "4b", 0, 0.25, 0.625], ["O", "16f", 0.1198, 0.0314, 0.7024]], "relaxed_in": "r²SCAN", "starting_structure": "a calculated one from the Materials Project"}, "ground_state": {"method": "r²SCAN", "program": "our DFT code", "energy_above_hull_meV_per_atom": 0, "magnetic_order": "none"}, "notes_on_the_results": {"notes": ["Aligned by the mean electrostatic potential, HSE06's valence-band top lies 0.70 eV below r²SCAN's, and its conduction-band bottom 0.35 eV above r²SCAN's, whose gap is 3.72 eV with the supercell's settings. Unless it is said below, a deep level stays put while those edges move, so its depth changes by that edge's shift.", "The formation energies and levels are from single points in our DFT code with r²SCAN, at the same k-point, on the structures that VASP relaxed: the perfect cell's and the defect's at charges of +3, +2, +1, 0 and −1, and also as the trapped hole distorts it. The elements' energies are our DFT code's too, as the chemical potentials are. The structures, the spins, the orbitals that decide which states count and the relaxation that follows a capture are VASP's. So are r²SCAN's own gap and band edges above, and the energy by which the perfect crystal traps a carrier, which therefore compares only roughly with the energies here.", "The level (+1/0) isn't settled, since if the localised hole comes out too deep, it comes out too near the valence band. At the level (0/−1) the hole is localised on and around one N (one with 2 K and 1 Tc neighbours). Its energy is taken from the orbital that it empties, in the distorted cell with that orbital filled, since r²SCAN would spread it out, and moves with the valence-band top from r²SCAN to HSE06.", "At a charge of −1, it has 1 Tc at 1.68 Å, where O had 1 Tc at 1.72 Å. At a charge of +1, it has 1 O at 1.36 Å and 1 Tc at 1.81 Å, where O had 1 Tc at 1.72 Å, and lies 1.4 Å off the site, and one Tc atom has moved 0.8 Å away from the defect's site. At a charge of +2, with one unpaired electron and 84% of the atoms' spin on one N and one O, it has 1 O at 1.27 Å, where O had 1 Tc at 1.72 Å (of which 1 Tc is now 1.97 Å away), and lies 0.8 Å off the site, and 4 O atoms have moved 0.8 to 1.0 Å off their sites. At a charge of +3, it has 2 O at 1.32 to 1.46 Å, where O had 1 Tc at 1.72 Å (of which 1 Tc is now 2.10 Å away), and lies 1.3 Å off the site, and 2 O atoms have moved 0.9 to 1.1 Å towards the defect's site. At a charge of 0 the defect has the localised hole. 45% of its orbital is on one N, with 39% in all on two O and 10% on one Tc nearby. The N's bond to Tc, of 1.68 Å, lengthens by 0.05 Å, and its 2 bonds to K, of 2.78 Å, lengthen by 0.11 Å.", "At a charge of 0 the defect can capture an electron from the conduction-band bottom, which frees 1.41 eV. The atoms then move, by 2.3 amu^½ Å in mass-weighted distance, and give 0.69 eV to phonons, so the emission peaks at 0.72 eV. Of that relaxation, 0.34 eV is the correction for the cell's size, mostly for the ions' polarisation beyond it. The motion and its forces are only those within the cell. By the forces that set off that motion, the phonons' mean energy is 77 meV, and so the Huang–Rhys factor is 9.0. That makes the band 0.54 eV wide at half its height in the cold, and 0.57 eV at 300 K. The two states' parabolas cross 0.19 eV up, which is the classical barrier to capture without light. Any error in HSE06's gap passes into these energies. Stiff modes rule the phonons' mean energy, so the Huang–Rhys factor is a lower bound. The electron is taken from its band's edge, though by this method it first traps itself in this crystal, by 0.62 eV, which would lower the zero-phonon line by as much. In our tests in GaN, this method's emission peaks were 0.15 to 0.9 eV too low.", "At a charge of +3 at least one starting structure didn't settle, or rearranged the whole cell, and is left out.", "By this method a hole also traps itself in the perfect crystal, by 0.72 eV, so no more than the rest of its depth binds it to the defect.", "N₂ and O₂ are taken as no richer than at 1000 K and 1 bar, and all else is at 0 K. With the Fermi level near enough to the valence-band top its energy may be below zero, and if so it would form until it had pushed the Fermi level back.", "The size correction reaches 3.0 eV, so the energy at a charge of +3 is less sure. By this method, the last hole at a charge of +3 is bound hardly more deeply, if at all, than one that traps itself in the perfect crystal, which gains 0.72 eV with its self-interaction avoided. So it may belong or pass to the host, and that charge may not be stable. Only the nearest neighbours are listed, so longer bonds may be left out. HSE06 often makes so wide a gap too narrow, by a few tenths of an eV or, in the widest, by over 2 eV, so levels may lie further from one edge or both than is given, and one just inside the true gap may be missed. The edges' error also passes into the formation energies of charged states, and of those with a shallow or localised carrier.", "At one or more charges, the potentials at the distant atoms, on which the correction for the supercell's size is aligned, disagree among themselves. So that correction is unusually uncertain there, and the values that it's likeliest to spoil aren't given.", "With two or more holes, this defect may have a lower structure than the search found, since the atoms around it can then bond or move in more ways than were tried. So the values that this is likeliest to change aren't given, and the others are for the structures that were found.", "The remaining notes are on the crystal's structure and ground state.", "Learned potentials relaxed some other structures of this formula and put them higher, and DFT didn't calculate them, so one may still be lower."]}, "run_times": {"this_property": ["Our DFT code, r²SCAN single point (12 atoms, 4×4×4 k-mesh): 7 s on 4 vCPUs (AMD EPYC).", "Our DFT code, HSE06 single point (12 atoms, 32 k-points): 39 s on 16 vCPUs (AMD EPYC).", "Our DFT code, r²SCAN single point with band energies (12 atoms, 5×5×5 k-mesh, bands at 4 k-points): 7 s on 4 vCPUs (AMD EPYC).", "Our DFT code, r²SCAN DFPT Γ-point phonons, permittivity and Born charges with their ground state (12 atoms, 4×4×4 k-mesh, further k-points of its own for the field's response): 20 s on 16 vCPUs (AMD EPYC).", "pydefect, finite-size charge corrections, 26 runs: 2 to 5 s each on 4 vCPUs, summing to 65 s.", "Our DFT code, r²SCAN single point, 7 runs (60 atoms, 1 k-point): from 22 s (charged cell) to 1.8 min (spin-polarised) on 4 vCPUs (Intel Xeon), summing to 6.6 min.", "Our DFT code, r²SCAN single point with band energies (12 atoms, 5×5×5 k-mesh, bands at 15 k-points): 19 s on 4 vCPUs (Intel Xeon).", "Its runs, timed or not, include those on the perfect crystal, and any on an element, but not those behind its hull of competing phases."]}}